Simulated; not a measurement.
{"formula": "C11H11NO4", "space_group": "P-1", "property": "electric field gradients and quadrupole couplings", "method": {"name": "r²SCAN+rVV10", "program": "dft", "known_error": "In our tests on 74 crystals, 83 quadrupole couplings of various elements lay typically 10% from the measured ones, and within 25% four times in five, though small ones can be far off."}, "notes": ["The gradients are for atoms at rest. Vzz is the tensor's principal value of largest size. A coupling is the size of eQVzz/h, for the isotope's tabulated quadrupole moment Q (Stone, IAEA, INDC(NDS)-0833, 2021). A site's number counts its element's sites in the structure's order.", "Our tests had no ²H, and no ¹⁴N in a molecule. Where water or a CH₃, NH₃ or NH₄ group turns, a measured coupling is an average, and can be far smaller.", "The remaining notes are on the crystal's structure and ground state.", "In a crystal of molecules, the gap in r²SCAN+rVV10 was typically 35 to 45% narrower than by G₀W₀ in our tests."], "caution": "Some of these results are doubtful; see the notes after them.", "values": {"sites": {"C1": {"Vzz_1e21_V_per_m2": 2.96, "asymmetry": 0.35}, "C2": {"Vzz_1e21_V_per_m2": 4.17, "asymmetry": 0.16}, "C3": {"Vzz_1e21_V_per_m2": 1.34, "asymmetry": 0.71}, "C4": {"Vzz_1e21_V_per_m2": 3.49, "asymmetry": 0.93}, "C5": {"Vzz_1e21_V_per_m2": 2.3, "asymmetry": 0.43}, "C6": {"Vzz_1e21_V_per_m2": 2.76, "asymmetry": 0.32}, "C7": {"Vzz_1e21_V_per_m2": 3.29, "asymmetry": 0.21}, "C8": {"Vzz_1e21_V_per_m2": -2.41, "asymmetry": 0.04}, "C9": {"Vzz_1e21_V_per_m2": 1.59, "asymmetry": 0.29}, "C10": {"Vzz_1e21_V_per_m2": -2.9, "asymmetry": 0.44}, "C11": {"Vzz_1e21_V_per_m2": 3.43, "asymmetry": 0.31}, "H1": {"Vzz_1e21_V_per_m2": 2.74, "asymmetry": 0.03, "isotope": "2H", "quadrupole_coupling_size_MHz": 0.189, "highest_NQR_line_MHz": 0.143}, "H2": {"Vzz_1e21_V_per_m2": 2.82, "asymmetry": 0.06, "isotope": "2H", "quadrupole_coupling_size_MHz": 0.195, "highest_NQR_line_MHz": 0.149}, "H3": {"Vzz_1e21_V_per_m2": 2.77, "asymmetry": 0.04, "isotope": "2H", "quadrupole_coupling_size_MHz": 0.192, "highest_NQR_line_MHz": 0.146}, "H4": {"Vzz_1e21_V_per_m2": 2.82, "asymmetry": 0.09, "isotope": "2H", "quadrupole_coupling_size_MHz": 0.195, "highest_NQR_line_MHz": 0.151}, "H5": {"Vzz_1e21_V_per_m2": 2.66, "asymmetry": 0.04, "isotope": "2H", "quadrupole_coupling_size_MHz": 0.184, "highest_NQR_line_MHz": 0.14}, "H6": {"Vzz_1e21_V_per_m2": 2.9, "asymmetry": 0.04, "isotope": "2H", "quadrupole_coupling_size_MHz": 0.201, "highest_NQR_line_MHz": 0.152}, "H7": {"Vzz_1e21_V_per_m2": 2.16, "asymmetry": 0.18, "isotope": "2H", "quadrupole_coupling_size_MHz": 0.149, "highest_NQR_line_MHz": 0.119}, "H8": {"Vzz_1e21_V_per_m2": 2.81, "asymmetry": 0.06, "isotope": "2H", "quadrupole_coupling_size_MHz": 0.194, "highest_NQR_line_MHz": 0.149}, "H9": {"Vzz_1e21_V_per_m2": 3.49, "asymmetry": 0.12, "isotope": "2H", "quadrupole_coupling_size_MHz": 0.241, "highest_NQR_line_MHz": 0.188}, "H10": {"Vzz_1e21_V_per_m2": 1.43, "asymmetry": 0.32, "isotope": "2H", "quadrupole_coupling_size_MHz": 0.099, "highest_NQR_line_MHz": 0.082}, "H11": {"Vzz_1e21_V_per_m2": 3.4, "asymmetry": 0.13, "isotope": "2H", "quadrupole_coupling_size_MHz": 0.235, "highest_NQR_line_MHz": 0.184}, "O1": {"Vzz_1e21_V_per_m2": -13.5, "asymmetry": 0.4, "isotope": "17O", "quadrupole_coupling_size_MHz": 8.33, "highest_NQR_line_MHz": 2.43}, "O2": {"Vzz_1e21_V_per_m2": 13.1, "asymmetry": 0.31, "isotope": "17O", "quadrupole_coupling_size_MHz": 8.14, "highest_NQR_line_MHz": 2.4}, "O3": {"Vzz_1e21_V_per_m2": -13.8, "asymmetry": 0.73, "isotope": "17O", "quadrupole_coupling_size_MHz": 8.53, "highest_NQR_line_MHz": 2.36}, "O4": {"Vzz_1e21_V_per_m2": 10.3, "asymmetry": 1.0, "isotope": "17O", "quadrupole_coupling_size_MHz": 6.37, "highest_NQR_line_MHz": 1.69}, "N": {"Vzz_1e21_V_per_m2": 2.77, "asymmetry": 0.19, "Vzz_axis": "at 84° to the line to its nearest atom, an H", "isotope": "14N", "quadrupole_coupling_size_MHz": 1.37, "highest_NQR_line_MHz": 1.09}}}, "structure": {"cell": {"a": 6.506, "b": 7.769, "c": 9.5, "alpha": 75.56, "beta": 87.7, "gamma": 78.25}, "sites": [["C", "2i", 0.1804, 0.3605, 0.2301], ["C", "2i", 0.1793, 0.3517, 0.376], ["C", "2i", 0.2116, 0.2031, 0.0249], ["C", "2i", 0.2138, 0.2008, 0.1813], ["C", "2i", 0.2074, 0.1647, 0.631], ["C", "2i", 0.2103, 0.1825, 0.4792], ["C", "2i", 0.2382, 0.9949, 0.723], ["C", "2i", 0.2474, 0.0247, 0.4253], ["C", "2i", 0.2774, 0.8366, 0.6715], ["C", "2i", 0.2854, 0.8495, 0.522], ["C", "2i", 0.3104, 0.6536, 0.7749], ["H", "2i", 0.06, 0.1799, -0.0042], ["H", "2i", 0.1593, 0.4888, 0.1496], ["H", "2i", 0.1569, 0.4756, 0.4129], ["H", "2i", 0.1837, 0.2855, 0.672], ["H", "2i", 0.2334, 0.3345, 0.9593], ["H", "2i", 0.2343, 0.9775, 0.8397], ["H", "2i", 0.2753, 0.9243, 0.239], ["H", "2i", 0.3351, 0.0967, 0.0014], ["H", "2i", 0.3219, 0.7357, 0.0525], ["H", "2i", 0.3496, 0.5987, 0.5629], ["H", "2i", 0.4449, 0.6647, 0.199], ["O", "2i", 0.2929, 0.6389, 0.9079], ["O", "2i", 0.3267, 0.7048, 0.468], ["O", "2i", 0.3327, 0.7618, 0.1472], ["O", "2i", 0.3543, 0.5179, 0.7164], ["N", "2i", 0.2475, 0.0412, 0.279]], "relaxed_in": "r²SCAN+rVV10", "starting_structure": "a measured one from the Crystallography Open Database"}, "ground_state": {"method": "r²SCAN+rVV10", "program": "dft", "energy_above_hull_meV_per_atom": 146, "magnetic_order": "none"}, "notes_on_the_results": {"notes": ["By Löwdin's projections, N's p orbital along the axis of Vzz holds 1.19 electrons, and the two across it 1.37 each on average. These counts move charge from anions to cations, so they compare only between sites with like neighbours, and to about 0.03 electron. In our tests an imbalance of under 0.2 electron followed the gradient poorly.", "Where the asymmetry is near 1, Vzz's sign and axis say little."]}, "run_times": {"this_property": ["r²SCAN+rVV10 single point with electric field gradients (54 atoms, 96 k-points): 20 s on 16 vCPUs (AMD EPYC).", "r²SCAN+rVV10 single point (54 atoms, 96 k-points): 31 s on 16 vCPUs (AMD EPYC).", "Together these used 14 vCPU-minutes."]}}